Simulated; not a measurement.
{"material": "amorphous Zr₅₄Y₃₂Hf₁₄ oxide", "family": "amorphous high-κ oxides", "design": {"base": "Zr", "second": "Hf", "second_percent": 14, "third": "Y", "third_percent": 32, "fourth": null, "fourth_percent": 0, "nitrogen": 0}, "nominal_atomic_percent": {"Hf": 4.93, "O": 64.79, "Y": 11.27, "Zr": 19.01}, "method": "One cell of this glass, which learned potentials quenched from the melt and DFT then relaxed. One cell's values scatter about the glass's. Springs kept the hot anions from pairing. So fast a quench leaves more disorder than a real glass has, and the composition may really crystallise or unmix. VASP then calculated the cells in r²SCAN+rVV10 at one k-point, without spin. A cell counts as relaxed if no force is over 0.15 eV/Å. A learned potential proposes how the ions follow a strain or a field, and directions in which it slides are pinned. That can leave one cell's modulus a fifth too high. The moduli are Voigt's averages, an upper bound. Neighbours are counted within 1.32 times the cation's usual distance to its three nearest anions, and their means are over the cations. The mean bond length averages each kind of bond's median. The formation energy is from the elements' crystals and molecules, whose runs had their own cutoff and k-meshes, with no correction. The electrons' responses are plain r²SCAN's. The spectrum is of independent electrons on a finer mesh, with the empty bands raised by HSE06's shift. Tauc's line is fitted where α is 30,000 to 200,000 per cm, and no gap is given where it ends well below the cells' lowest transitions. The index is at 633 nm, from ε∞ in a finite field, with that spectrum's dispersion.", "check_against_measurements": {"summary": "Against measurements on dense films and bulk glasses of oxides and oxynitrides, this method's mean error, and its root-mean-square error in a change, were: density 1% low and 5% (45 cases); Young's modulus 18% low and 21% (29 cases); index 1% high and 3% (34 cases); dielectric constant κ 3% low and 37% (76 cases); Tauc gap 13% low and 23% (31 cases, and 1 with no value). Over amorphous materials of all sorts, they were 1% high and 2% for 50 bond lengths, and 1% high and 13% for 53 coordination numbers. No formation energy or thermal conductivity was compared.", "properties": {"density": {"bar": "met", "least_change_taken_as_resolved": "12%"}, "Young's modulus": {"bar": "missed, with an error in a change of 21% (23% among films), against a bar of 11% and 64% for predicting no change", "least_change_taken_as_resolved": "26%"}, "refractive index": {"bar": "missed, with an error in a change of 4.1% among films, against a bar of 3.5% and 19% for predicting no change", "least_change_taken_as_resolved": "7%"}, "dielectric constant κ": {"bar": "missed, with an error in a change of 37% (45% among films), against a bar of 15% and 90% for predicting no change", "least_change_taken_as_resolved": "57%"}, "Tauc gap": {"bar": "missed, with an error in a change of 23%, against a bar of 9% and 39% for predicting no change", "least_change_taken_as_resolved": "26%"}, "mean bond length": {"bar": "missed, with an error in a change of 2.7% among films, against a bar of 2% and 22% for predicting no change", "least_change_taken_as_resolved": "4%"}, "mean coordination number": {"bar": "missed, with an error in a change of 13% (15% among films), against a bar of 10% and 69% for predicting no change", "least_change_taken_as_resolved": "17%"}}}, "known_limit": "In the comparison with measurements, five of nine films with much La or Zr had a calculated κ of 1.6 to 1.8 times the measured one, though two of LaLuO₃ had a third too little. So a rise in κ that comes from adding either may not be real.", "atoms_in_the_cell": {"Hf": 5, "O": 66, "Y": 12, "Zr": 19}, "density_g_per_cm3": 5.809, "youngs_modulus_gpa": 126.097, "mean_coordination": 6.278, "mean_bond_length_angstrom": 2.184, "formation_energy_ev_per_atom": -3.716, "static_dielectric_constant": 20.844, "refractive_index": 2.088, "tauc_gap_ev": 5.118, "bulk_modulus_gpa": 111.163, "shear_modulus_gpa": 48.094, "electronic_dielectric_constant": 4.22, "hse06_gap_between_levels_at_gamma_ev": 5.077, "failures": [], "structure_from_the_learned_potential": {"cubic_cell_side_angstrom": 11.082, "positions_angstrom": {"Hf": [[7.816, 0.614, 1.92], [5.414, 3.701, 7.525], [5.103, 6.62, 10.335], [2.198, 6.601, 4.809], [4.373, 6.795, 7.511]], "O": [[7.114, 4.302, 8.745], [0.535, 0.589, 2.753], [3.658, 7.676, 9.196], [3.412, 8.798, 2.299], [2.235, 8.577, 4.789], [6.582, 1.025, 0.175], [1.805, 3.168, 0.817], [9.778, 5.675, 7.654], [3.868, 2.353, 10.539], [9.032, 2.199, 2.13], [9.268, 7.309, 9.921], [2.729, 6.238, 6.665], [1.491, 11.051, 5.584], [2.595, 4.392, 4.537], [9.568, 2.827, 7.446], [1.532, 9.235, 7.59], [0.602, 2.703, 5.55], [9.474, 5.473, 1.55], [3.29, 1.216, 1.856], [3.582, 2.905, 8.021], [4.717, 8.566, 6.613], [5.173, 8.142, 0.511], [7.155, 8.902, 4.674], [1.692, 7.615, 0.21], [6.251, 1.408, 3.18], [5.464, 5.384, 6.228], [7.003, 6.11, 10.847], [0.046, 1.407, 10.984], [8.488, 1.084, 8.979], [3.891, 0.392, 6.933], [9.529, 4.051, 4.96], [9.325, 3.255, 10.173], [10.314, 8.886, 5.009], [10.73, 0.092, 8.256], [1.393, 6.382, 2.858], [4.41, 10.307, 4.395], [6.509, 10.045, 1.864], [7.843, 6.912, 6.771], [6.063, 1.957, 8.512], [1.686, 10.397, 0.814], [7.365, 7.391, 2.388], [3.746, 5.629, 0.377], [0.313, 6.046, 5.543], [9.138, 10.602, 3.012], [9.463, 0.635, 5.786], [0.322, 3.496, 2.936], [3.11, 1.561, 4.239], [10.969, 9.187, 10.538], [4.113, 3.806, 2.557], [2.164, 0.659, 9.285], [6.22, 7.145, 8.583], [6.574, 4.878, 3.473], [4.074, 6.567, 3.741], [9.309, 9.028, 7.367], [7.114, 3.112, 6.281], [0.884, 3.371, 8.376], [6.804, 3.674, 0.673], [9.02, 6.708, 4.457], [10.281, 8.352, 1.914], [4.25, 10.536, 10.198], [4.691, 2.911, 5.637], [7.008, 9.647, 9.276], [4.463, 5.132, 8.846], [8.923, 10.75, 0.416], [6.625, 0.182, 6.218], [0.48, 5.296, 10.797]], "Y": [[5.471, 8.598, 3.156], [2.104, 9.291, 9.84], [9.218, 9.875, 9.441], [7.657, 5.083, 5.389], [10.578, 5.423, 3.534], [5.13, 2.354, 1.341], [10.23, 1.839, 3.992], [2.545, 4.282, 9.959], [10.625, 3.491, 0.836], [2.501, 2.117, 6.252], [6.865, 9.02, 6.914], [2.468, 10.604, 3.181]], "Zr": [[8.74, 8.595, 3.495], [4.641, 4.646, 4.309], [9.811, 7.307, 6.294], [10.583, 1.935, 9.039], [2.106, 1.195, 0.179], [7.44, 2.673, 10.062], [8.005, 1.501, 7.002], [10.857, 4.127, 6.7], [5.985, 9.921, 10.95], [7.467, 5.508, 1.641], [2.876, 7.033, 1.656], [4.168, 1.077, 8.899], [10.695, 10.329, 1.314], [10.864, 10.356, 6.416], [10.753, 7.089, 0.193], [2.974, 9.687, 6.299], [2.303, 2.939, 2.947], [5.261, 0.96, 4.883], [8.005, 6.155, 8.844]]}}, "structure_relaxed_by_dft": {"cubic_cell_side_angstrom": 11.072, "positions_angstrom": {"Hf": [[7.8, 0.611, 1.939], [5.407, 3.694, 7.521], [5.106, 6.625, 10.315], [2.19, 6.582, 4.799], [4.365, 6.776, 7.495]], "O": [[7.115, 4.292, 8.726], [0.585, 0.701, 2.717], [3.66, 7.673, 9.182], [3.423, 8.799, 2.306], [2.224, 8.562, 4.774], [6.579, 1.018, 0.201], [1.794, 3.149, 0.819], [9.762, 5.657, 7.63], [3.872, 2.345, 10.549], [9.004, 2.216, 2.101], [9.272, 7.323, 9.9], [2.713, 6.221, 6.661], [1.49, 11.04, 5.575], [2.576, 4.406, 4.525], [9.566, 2.814, 7.42], [1.53, 9.205, 7.573], [0.614, 2.707, 5.497], [9.464, 5.481, 1.53], [3.307, 1.194, 1.869], [3.582, 2.895, 8.04], [4.712, 8.538, 6.58], [5.163, 8.127, 0.521], [7.166, 8.9, 4.689], [1.705, 7.609, 0.204], [6.245, 1.401, 3.195], [5.457, 5.378, 6.222], [7.013, 6.115, 10.826], [0.029, 1.361, 10.974], [8.491, 1.075, 8.977], [3.895, 0.384, 6.94], [9.516, 4.041, 4.936], [9.323, 3.253, 10.149], [10.3, 8.879, 4.982], [10.727, 0.092, 8.234], [1.393, 6.393, 2.841], [4.397, 10.298, 4.416], [6.535, 10.012, 1.904], [7.836, 6.902, 6.768], [6.062, 1.951, 8.515], [1.693, 10.368, 0.841], [7.349, 7.378, 2.397], [3.759, 5.619, 0.37], [0.306, 6.045, 5.526], [9.176, 10.631, 3.013], [9.45, 0.646, 5.768], [0.3, 3.527, 2.92], [3.12, 1.557, 4.264], [10.967, 9.197, 10.533], [4.069, 3.786, 2.56], [2.161, 0.649, 9.286], [6.212, 7.13, 8.56], [6.561, 4.859, 3.468], [4.077, 6.558, 3.74], [9.295, 9.038, 7.342], [7.091, 3.089, 6.256], [0.898, 3.342, 8.331], [6.779, 3.681, 0.658], [9.003, 6.707, 4.45], [10.27, 8.362, 1.908], [4.256, 10.531, 10.215], [4.666, 2.917, 5.654], [6.993, 9.634, 9.274], [4.467, 5.124, 8.838], [8.886, 10.719, 0.418], [6.616, 0.177, 6.224], [0.491, 5.294, 10.782]], "Y": [[5.46, 8.579, 3.205], [2.111, 9.278, 9.824], [9.212, 9.863, 9.432], [7.648, 5.071, 5.383], [10.564, 5.444, 3.51], [5.122, 2.355, 1.356], [10.195, 1.87, 3.981], [2.554, 4.276, 9.961], [10.614, 3.487, 0.827], [2.472, 2.1, 6.285], [6.854, 9.014, 6.926], [2.467, 10.593, 3.185]], "Zr": [[8.734, 8.608, 3.477], [4.627, 4.628, 4.299], [9.793, 7.305, 6.283], [10.581, 1.924, 9.023], [2.113, 1.178, 0.199], [7.434, 2.671, 10.059], [7.995, 1.493, 7.003], [10.846, 4.122, 6.674], [5.997, 9.911, 10.972], [7.456, 5.508, 1.632], [2.899, 7.034, 1.651], [4.173, 1.071, 8.904], [10.689, 10.366, 1.299], [10.841, 10.35, 6.389], [10.753, 7.103, 0.197], [2.972, 9.668, 6.28], [2.26, 2.902, 2.971], [5.242, 0.971, 4.904], [8.007, 6.148, 8.836]]}}, "run_times": ["melt and quench on the learned potential PET-MAD-S 1.6 (with VASP's single points, to correct its pressure), 6 runs (97 to 102 atoms): 4,408 to 6,354 s each on 4 vCPUs (Intel Xeon).", "r²SCAN+rVV10 relaxation in VASP, 6 runs (97 to 102 atoms): 317 to 884 s each on 16 vCPUs (AMD EPYC, Intel Xeon).", "r²SCAN response to a field in VASP, 4 runs (97 to 102 atoms): 1,753 to 2,765 s each on 16 vCPUs (AMD EPYC).", "r²SCAN+rVV10 force constants in VASP, 4 runs (97 to 102 atoms): 648 to 964 s each on 16 vCPUs (AMD EPYC).", "r²SCAN+rVV10 elastic constants in VASP, 6 runs (97 to 102 atoms): 787 to 1,840 s each on 16 vCPUs (AMD EPYC).", "HSE06 levels in VASP, 4 runs (97 to 102 atoms): 309 to 477 s each on 16 vCPUs (AMD EPYC).", "r²SCAN optical spectrum in VASP, 4 runs (97 to 102 atoms): 639 to 1,169 s each on 16 vCPUs (AMD EPYC, Intel Xeon)."]}